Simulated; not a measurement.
{"material": "amorphous SiO₂/largely crystalline HfO₂ with an oxide layer of 75% Tc and 25% Zr", "family": "dipole layers between amorphous silica and largely crystalline hafnia", "design": {"dopant": "Tc", "codopant": "Zr", "share": 25}, "added_cations_1e14_per_cm2": {"Tc": 5.44, "Zr": 1.81}, "method": "Learned potentials made this structure. NEP89 quenched the two films, and PET-MAD relaxed them, and then, with every mass set to 25 u, melted the middle of the stack at 5000 K, held it at 3200 K for 4.5 ps, cooled it to 1400 K in 9 ps and then to 100 K, and relaxed it. r²SCAN at 500 eV (PAW, Γ point, dipole correction) then relaxed it for up to 12 steps, towards 0.12 eV/Å. Atoms tagged 0 stayed where the potentials put them, and those tagged 2 moved as one body. The undoped stacks' and crystalline oxides' values were calculated beforehand in the DFT code, with the same PAW files. A threshold shift is the vacuum step of a blank, which is the same stack with a layer of HfO₂, less this stack's. In trials with Tc alone, no chain of bonds joined the silica to the hafnia in 8 of 11 cells. The shift of such a cell is that of two separate faces with the oxide between them, and not of a bonded gate stack.", "check_against_measurements": "This method missed its check: for six elements, differences between mean shifts were 0.32 V off, where 0.25 was allowed and predicting no change gives 0.44. That supports a large change's direction, and not its size. The other quantities are unchecked. No measured shift was compared for Tc. No measured shift was compared for Zr.", "limits": "There is no silicon channel, gate metal or fixed charge, and the layer was put at the interface by hand. The potentials have no explicit long-range electrostatics. PET-MAD's energies favour large dipoles more than r²SCAN's do, so it probably exaggerates differences between layers. The slab's free faces can set its gap. The melt's height is fixed by an assumed volume for each oxide, which the added thickness mostly repeats.", "note": "This is one small glass. Its step scatters from glass to glass by 0.6 to 1.2 V, depending on the layer, so only the mean of many is a prediction. A state's shares are as the DFT code divides it among the atoms, and another division would give other shares.", "zero_of_the_shifts": "The blank only adds HfO₂ to HfO₂, which should shift nothing, yet its vacuum step lies 0.26 ± 0.05 V from that of the stack with no layer, for an unknown cause. So the zero of these shifts is unsure by about that much, and those from the blank were mostly more negative than the measured ones. This layer's mean shift is negative from the blank and positive from the stack with no layer, so the calculation doesn't show which way it moves a threshold.", "r2SCAN": {"vacuum_step_hafnia_less_silica_eV": -1.279, "slab_gap_eV": 0.871, "highest_filled_state_shares": {"Si": 0.0, "O": 0.93, "Hf": 0.06, "Zr": 0.0, "Tc": 0.01}, "lowest_empty_state_shares": {"Si": 0.0, "O": 0.46, "Hf": 0.03, "Zr": 0.01, "Tc": 0.51}, "threshold_shift_V": -0.553, "largest_force_left_eV_per_angstrom": 0.588, "dopants": {"Tc": {"effective_coordination_number": 3.91, "oxygen_bond_angstrom": 1.726, "share_of_its_oxygens_on_Si": 0.04, "share_of_its_oxygens_on_Hf": 0.44}, "Zr": {"effective_coordination_number": 4.56, "oxygen_bond_angstrom": 2.027, "share_of_its_oxygens_on_Si": 0.0, "share_of_its_oxygens_on_Hf": 0.9}}, "Si_O_Si_bridges": 47, "oxygens_on_one_Si": 2, "O_O_bonds": 0}, "structure_from_the_learned_potentials": {"cell_angstrom": [10.5, 10.5, 32.0], "elements": "Si O O O O Si O Si O O O O O O O O Si O O O O Si Si O Si Si Si Si O O O O O O O O O Si O O O Si Si O O O Si O Si Si Si Si O O Si O O O O O O O Si Si O O Si Si O Si O O Hf O O O Hf O O Hf O Hf Hf Hf O O O Hf Hf Hf O O O O O O O O O O O Hf O Hf Hf O O O Hf Hf O Hf O Hf O O O O O Hf Hf O O O O O Hf O O O O Hf Hf O Hf O O O O O O O Hf Hf O Zr Tc O Tc Tc O O O O O Tc O O O O O Tc O O Tc O O O O O Zr O O O O O O", "tags": "111110011001101000000000011101110111111111001001100110110110101100000001212111111121211212121212122122221121111111212222212221112212211122221222111111111111111111111111111111111", "positions_angstrom": [[1.611, 9.433, 11.587], [6.022, 3.813, 11.584], [8.469, 10.23, 13.219], [2.206, 7.892, 11.46], [4.072, 0.324, 10.429], [8.188, 0.898, 7.011], [1.486, 5.811, 5.362], [3.45, 1.098, 11.711], [0.067, 6.415, 11.782], [5.612, 6.841, 7.359], [10.018, 4.666, 8.622], [8.242, 3.368, 10.145], [9.302, 2.242, 14.203], [2.063, 1.444, 7.982], [8.666, 9.091, 10.712], [3.98, 1.221, 6.034], [5.26, 0.381, 6.604], [0.76, 6.857, 7.678], [5.217, 0.581, 8.205], [10.128, 4.132, 6.115], [8.543, 2.496, 7.338], [6.962, 6.324, 8.157], [1.515, 7.2, 6.271], [6.756, 0.891, 6.199], [4.861, 9.972, 9.313], [1.609, 6.378, 11.336], [9.654, 2.628, 10.512], [8.53, 1.344, 13.072], [9.312, 0.175, 6.037], [2.489, 2.391, 11.367], [8.046, 5.512, 11.658], [2.301, 5.092, 12.094], [3.102, 7.544, 6.485], [0.203, 9.286, 12.336], [4.588, 1.749, 12.622], [2.59, 10.417, 12.443], [6.238, 9.409, 9.953], [10.198, 3.582, 14.25], [1.422, 10.243, 10.174], [10.347, 1.744, 9.343], [6.589, 5.429, 9.496], [5.749, 2.846, 12.897], [1.259, 4.335, 6.076], [4.125, 8.691, 8.62], [1.709, 5.888, 9.814], [7.865, 5.227, 7.292], [2.407, 1.551, 6.352], [9.511, 4.975, 13.741], [9.207, 6.106, 12.585], [0.943, 5.465, 8.499], [9.067, 4.085, 7.371], [7.732, 9.163, 9.373], [1.694, 6.203, 16.029], [0.387, 9.993, 7.901], [9.11, 9.045, 12.297], [0.097, 3.774, 15.836], [1.448, 0.438, 5.656], [9.328, 1.571, 11.684], [5.411, 3.644, 14.25], [7.754, 7.709, 8.59], [0.253, 3.682, 11.091], [8.077, 10.421, 8.356], [7.2, 4.518, 10.706], [1.612, 3.6, 11.996], [0.643, 8.482, 5.719], [5.111, 9.277, 6.28], [0.287, 9.986, 6.278], [4.492, 8.036, 7.163], [2.027, 2.975, 5.618], [0.948, 0.635, 8.903], [1.867, 4.512, 7.579], [1.111, 3.284, 13.51], [8.478, 9.646, 25.099], [8.92, 4.484, 21.114], [4.597, 9.639, 26.585], [8.779, 2.592, 22.931], [10.051, 0.919, 22.533], [8.847, 7.85, 21.028], [0.621, 1.514, 20.547], [4.623, 4.647, 22.389], [1.279, 4.269, 21.089], [7.514, 6.069, 21.362], [0.643, 0.884, 26.196], [4.83, 7.758, 22.382], [7.363, 0.897, 24.816], [8.737, 6.234, 22.993], [5.352, 3.095, 17.529], [5.895, 0.892, 26.21], [5.186, 4.46, 16.061], [3.235, 6.13, 25.105], [3.431, 9.381, 22.907], [1.788, 9.632, 26.624], [6.3, 1.682, 22.035], [4.598, 6.133, 26.587], [3.518, 6.205, 22.973], [1.79, 6.129, 26.624], [0.267, 8.679, 16.058], [7.043, 6.145, 26.638], [1.793, 2.63, 26.623], [3.641, 2.745, 22.972], [4.648, 4.389, 24.622], [0.646, 7.882, 26.201], [4.644, 0.887, 24.624], [0.645, 4.382, 26.2], [2.267, 2.636, 21.376], [0.968, 2.071, 17.814], [4.6, 2.641, 26.579], [6.485, 2.406, 19.497], [7.587, 9.48, 21.216], [10.237, 7.764, 22.558], [3.947, 3.496, 20.589], [4.866, 7.309, 19.074], [8.793, 9.649, 22.958], [10.399, 4.43, 22.517], [9.89, 0.896, 24.612], [6.339, 7.798, 20.687], [9.895, 7.89, 24.617], [4.648, 7.881, 24.627], [9.848, 9.645, 26.57], [5.894, 4.392, 26.212], [8.481, 6.145, 25.105], [0.736, 6.156, 22.94], [7.366, 7.893, 24.819], [7.043, 2.643, 26.632], [7.04, 9.643, 26.629], [4.422, 6.335, 15.358], [7.79, 2.711, 21.117], [1.483, 4.696, 18.26], [2.117, 0.882, 24.808], [9.849, 6.14, 26.578], [6.085, 6.205, 22.812], [8.479, 2.646, 25.101], [3.234, 9.633, 25.107], [6.004, 9.537, 22.483], [5.339, 4.208, 19.35], [1.433, 7.808, 21.156], [9.892, 4.394, 24.616], [2.121, 7.88, 24.815], [7.365, 4.399, 24.821], [2.117, 4.381, 24.81], [8.684, 0.778, 20.955], [9.851, 2.642, 26.572], [5.896, 7.889, 26.214], [3.233, 2.633, 25.102], [4.648, 5.545, 17.979], [7.668, 6.376, 17.606], [10.312, 1.578, 18.934], [8.924, 8.21, 18.096], [4.048, 8.001, 15.791], [6.09, 1.072, 18.259], [4.625, 5.93, 20.576], [9.064, 2.759, 19.042], [1.773, 9.913, 19.595], [9.742, 6.066, 16.952], [0.86, 2.483, 22.885], [2.266, 9.344, 21.075], [7.057, 1.923, 13.048], [2.763, 8.518, 14.856], [6.971, 5.254, 16.192], [5.338, 8.984, 15.381], [9.692, 0.126, 18.374], [10.4, 7.681, 17.355], [0.85, 9.821, 22.302], [7.1, 0.967, 16.93], [1.529, 4.62, 16.596], [1.138, 7.594, 18.484], [8.738, 7.614, 13.018], [3.188, 0.725, 21.2], [3.654, 8.148, 17.52], [3.864, 8.527, 20.566], [4.737, 0.734, 22.542], [2.991, 3.862, 16.118], [6.633, 10.336, 19.413], [6.388, 4.212, 21.362], [4.539, 0.574, 17.864], [7.14, 5.448, 19.263], [6.316, 7.749, 17.819]]}, "structure_after_r2SCAN": {"cell_angstrom": [10.5, 10.5, 32.0], "elements": "Si O O O O Si O Si O O O O O O O O Si O O O O Si Si O Si Si Si Si O O O O O O O O O Si O O O Si Si O O O Si O Si Si Si Si O O Si O O O O O O O Si Si O O Si Si O Si O O Hf O O O Hf O O Hf O Hf Hf Hf O O O Hf Hf Hf O O O O O O O O O O O Hf O Hf Hf O O O Hf Hf O Hf O Hf O O O O O Hf Hf O O O O O Hf O O O O Hf Hf O Hf O O O O O O O Hf Hf O Zr Tc O Tc Tc O O O O O Tc O O O O O Tc O O Tc O O O O O Zr O O O O O O", "tags": "111110011001101000000000011101110111111111001001100110110110101100000001212111111121211212121212122122221121111111212222212221112212211122221222111111111111111111111111111111111", "positions_angstrom": [[1.617, 9.442, 11.584], [6.017, 3.761, 11.466], [8.478, 10.247, 13.203], [2.208, 7.902, 11.453], [4.068, 0.315, 10.426], [8.188, 0.898, 7.011], [1.486, 5.811, 5.362], [3.472, 1.09, 11.715], [0.048, 6.425, 11.703], [5.612, 6.841, 7.359], [10.018, 4.666, 8.622], [8.283, 3.377, 10.14], [9.339, 2.25, 14.236], [2.063, 1.444, 7.982], [8.665, 9.1, 10.706], [3.98, 1.221, 6.034], [5.26, 0.381, 6.604], [0.76, 6.857, 7.678], [5.217, 0.581, 8.205], [10.128, 4.132, 6.115], [8.543, 2.496, 7.338], [6.962, 6.324, 8.157], [1.515, 7.2, 6.271], [6.756, 0.891, 6.199], [4.861, 9.972, 9.313], [1.61, 6.389, 11.317], [9.686, 2.635, 10.514], [8.574, 1.36, 13.084], [9.312, 0.175, 6.037], [2.539, 2.407, 11.388], [8.013, 5.526, 11.635], [2.303, 5.113, 12.086], [3.102, 7.544, 6.485], [0.206, 9.294, 12.322], [4.644, 1.707, 12.607], [2.597, 10.422, 12.444], [6.237, 9.407, 9.948], [10.213, 3.603, 14.222], [1.431, 10.254, 10.174], [10.344, 1.739, 9.336], [6.586, 5.424, 9.476], [5.785, 2.839, 12.803], [1.259, 4.335, 6.076], [4.125, 8.691, 8.62], [1.733, 5.889, 9.799], [7.865, 5.227, 7.292], [2.407, 1.551, 6.352], [9.521, 4.958, 13.65], [9.202, 6.117, 12.532], [0.943, 5.465, 8.499], [9.067, 4.085, 7.371], [7.731, 9.164, 9.368], [1.752, 6.182, 15.086], [0.387, 9.993, 7.901], [9.114, 9.056, 12.286], [0.156, 3.939, 15.783], [1.448, 0.438, 5.656], [9.392, 1.602, 11.713], [5.449, 3.745, 14.078], [7.754, 7.709, 8.59], [0.3, 3.685, 11.063], [8.077, 10.421, 8.356], [7.211, 4.512, 10.668], [1.641, 3.613, 11.985], [0.643, 8.482, 5.719], [5.111, 9.277, 6.28], [0.287, 9.986, 6.278], [4.492, 8.036, 7.163], [2.027, 2.975, 5.618], [0.948, 0.635, 8.903], [1.867, 4.512, 7.579], [1.136, 3.297, 13.5], [9.043, 9.761, 24.733], [9.416, 4.609, 20.709], [5.162, 9.754, 26.219], [9.3, 2.702, 22.542], [10.588, 1.04, 22.166], [9.344, 7.999, 20.677], [1.171, 1.606, 20.166], [5.191, 4.762, 22.053], [1.739, 4.346, 20.646], [8.059, 6.217, 20.969], [1.208, 0.999, 25.83], [5.372, 7.867, 22.052], [7.928, 1.012, 24.45], [9.314, 6.335, 22.605], [5.66, 3.202, 17.242], [6.46, 1.007, 25.843], [5.392, 4.633, 15.838], [3.8, 6.245, 24.739], [3.983, 9.498, 22.55], [2.353, 9.747, 26.257], [6.795, 1.761, 21.564], [5.162, 6.248, 26.22], [4.075, 6.315, 22.63], [2.355, 6.244, 26.257], [-0.068, 9.58, 15.384], [7.608, 6.26, 26.271], [2.357, 2.745, 26.256], [4.188, 2.852, 22.612], [5.212, 4.504, 24.255], [1.21, 7.997, 25.834], [5.208, 1.002, 24.258], [1.209, 4.497, 25.833], [2.783, 2.771, 21.027], [1.694, 2.567, 17.61], [5.165, 2.756, 26.212], [7.102, 2.617, 19.025], [8.091, 9.646, 20.848], [10.76, 7.908, 22.181], [4.473, 3.61, 20.256], [5.427, 7.407, 18.778], [9.335, 9.79, 22.58], [10.91, 4.584, 22.116], [10.455, 1.011, 24.246], [6.856, 7.961, 20.31], [10.46, 8.006, 24.25], [5.212, 7.996, 24.261], [10.412, 9.76, 26.204], [6.459, 4.507, 25.845], [9.046, 6.26, 24.738], [1.299, 6.304, 22.461], [7.93, 8.008, 24.453], [7.608, 2.758, 26.265], [7.605, 9.758, 26.262], [4.66, 6.595, 15.192], [8.308, 2.814, 20.734], [1.612, 5.505, 17.698], [2.682, 0.997, 24.442], [10.414, 6.255, 26.212], [6.665, 6.335, 22.45], [9.044, 2.761, 24.734], [3.798, 9.748, 24.74], [6.544, 9.66, 22.145], [5.837, 4.336, 19.024], [1.829, 8.03, 20.668], [10.457, 4.509, 24.249], [2.686, 7.995, 24.449], [7.93, 4.514, 24.454], [2.682, 4.496, 24.444], [9.234, 0.903, 20.551], [10.416, 2.757, 26.206], [6.461, 8.004, 25.848], [3.798, 2.748, 24.735], [5.024, 5.663, 17.724], [8.022, 6.576, 17.084], [10.976, 1.853, 18.537], [9.038, 8.688, 17.759], [4.297, 8.246, 15.702], [6.413, 1.249, 17.93], [5.134, 6.067, 20.3], [9.66, 2.929, 18.645], [2.425, 10.058, 19.159], [9.904, 6.878, 16.089], [1.389, 2.62, 22.522], [2.809, 9.473, 20.664], [7.118, 1.976, 13.024], [2.852, 8.695, 14.993], [7.24, 5.32, 15.857], [5.446, 9.327, 15.145], [10.504, 0.414, 17.795], [10.38, 8.503, 16.674], [1.419, 9.973, 21.952], [7.232, 0.992, 16.504], [1.704, 4.893, 16.14], [1.332, 8.411, 17.492], [8.748, 7.618, 13.003], [3.64, 0.83, 20.885], [4.046, 8.323, 17.461], [4.388, 8.634, 20.249], [5.249, 0.837, 22.188], [3.209, 4.092, 15.908], [7.025, 10.541, 19.086], [6.922, 4.338, 20.974], [4.803, 0.814, 17.776], [7.542, 5.752, 18.854], [6.609, 7.863, 17.24]]}, "run_times": ["melt and quench of 2 cells with the learned potential PET-MAD, 64 runs (177 atoms): 2,389 to 5,946 s each on 4 vCPUs (AMD EPYC, Intel Xeon).", "r²SCAN relaxation, 128 runs (177 atoms): 175 to 1,146 s each on 16 vCPUs (AMD EPYC, Intel Xeon).", "HSE06 single point, 2 runs (177 atoms): 829 to 1,433 s each on 16 vCPUs (AMD EPYC, Intel Xeon)."]}